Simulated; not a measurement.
{"formula": "CaFe2Ga3", "space_group": "Cmcm", "property": "magnetic ground state among collinear orders", "method": {"name": "r²SCAN", "program": "dft", "known_error": "On metals of V to Ni other than oxides and halides in our tests, it told rightly whether a magnet has a net moment or is an antiferromagnet in 82 of 96, made strong magnets' net moments 14% too large on average, and gave moments to 13 of 22 that have no magnetic order. Its competing phases and elements may have used any of our builds. Put on one zero, their energies agreed within 0.13 meV per atom in nine of ten, but about one magnetic run in fifty ended in another state."}, "notes": ["The moments are spins alone, and a site's is that within a sphere whose radius is about 0.4 of its atom's shortest bond.", "r²SCAN puts the magnetic metals Cr, Fe and Co too low in energy beside many of their compounds, so one that has been made can seem unstable, most of all where that element is among its competing phases.", "Plain r²SCAN's moments in the antiferromagnetic metals that we tested were about right where the measured ones are large, but 1 to 2 μB too high where those are about 2 μB or less. Plain r²SCAN also gives moments, small or large, to many metals that have no magnetic order."], "caution": "Some of these results are doubtful; see the notes after them.", "values": {"magnetic_order": "antiferromagnetic", "kind_of_order_is_decided_in_this_method": true, "net_moment_μB_per_formula_unit": 0.0, "site_moments_μB": {"Fe": [2.6, -2.6]}, "list_of_orders": [{"order": "the ground state's order (spins opposed in none of the Fe–Fe pairs at 2.51 Å, all at 4.21 Å and all at 4.31 Å)", "energy_meV_per_magnetic_atom": -64}, {"order": "spins opposed in none of the Fe–Fe pairs at 2.51 Å, half at 4.21 Å and all at 4.31 Å", "energy_meV_per_magnetic_atom": -54}, {"order": "spins opposed in none of the Fe–Fe pairs at 2.51 Å, all at 4.21 Å and none at 4.31 Å", "energy_meV_per_magnetic_atom": -44}, {"order": "spins opposed in none of the Fe–Fe pairs at 2.51 Å, none at 4.21 Å and all at 4.31 Å", "energy_meV_per_magnetic_atom": -17.8}, {"order": "parallel spins", "energy_meV_per_magnetic_atom": 0}, {"order": "spins opposed in all of the Fe–Fe pairs at 2.51 Å, all at 4.21 Å and all at 4.31 Å", "energy_meV_per_magnetic_atom": 152}]}, "structure": {"cell": {"a": 9.964, "b": 8.235, "c": 5.072}, "sites": [["Ca", "4c", 0, 0.1743, 0.25], ["Fe", "8e", 0.288, 0, 0], ["Ga", "4c", 0, 0.5586, 0.25], ["Ga", "8g", 0.1973, 0.7688, 0.25]], "relaxed_in": "r²SCAN", "starting_structure": "a calculated one from the Open Quantum Materials Database"}, "ground_state": {"method": "r²SCAN", "program": "dft", "energy_above_hull_meV_per_atom": 100}, "notes_on_the_results": {"notes": ["By their coarse meshes of k-points, the list's energies can be several meV off.", "Spins are parallel out to 2.54 Å, and opposed in all of the Fe–Fe pairs at 4.19 Å and in all at 4.23 Å. The spins form alternating (110) layers, 2.7 to 3.7 Å apart.", "This is the lowest state found from 23 collinear starts. The list's distances and energies, per Fe, are from rougher runs with fewer k-points, on the structure relaxed from parallel spins. With the two compared states relaxed and with the full k-points, this state lies 80 meV per Fe below parallel spins. The list leaves out further states, from −10.1 up."]}}